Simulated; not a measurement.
{"material": "amorphous SiO₂/largely crystalline HfO₂ with an oxide layer of 75% Be and 25% Ca", "family": "dipole layers between amorphous silica and largely crystalline hafnia", "design": {"dopant": "Be", "codopant": "Ca", "share": 25}, "added_cations_1e14_per_cm2": {"Be": 5.44, "Ca": 1.81}, "method": "Learned potentials made this structure. NEP89 quenched the two films, and PET-MAD relaxed them, and then, with every mass set to 25 u, melted the middle of the stack at 5000 K, held it at 3200 K for 4.5 ps, cooled it to 1400 K in 9 ps and then to 100 K, and relaxed it. r²SCAN at 500 eV (PAW, Γ point, dipole correction) then relaxed it for up to 12 steps, towards 0.12 eV/Å. Atoms tagged 0 stayed where the potentials put them, and those tagged 2 moved as one body. The undoped stacks' and crystalline oxides' values were calculated beforehand in the DFT code, with the same PAW files. A threshold shift is the vacuum step of a blank, which is the same stack with a layer of HfO₂, less this stack's.", "check_against_measurements": "This method missed its check: for six elements, differences between mean shifts were 0.32 V off, where 0.25 was allowed and predicting no change gives 0.44. That supports a large change's direction, and not its size. The other quantities are unchecked. No measured shift was compared for Be. No measured shift was compared for Ca.", "limits": "There is no silicon channel, gate metal or fixed charge, and the layer was put at the interface by hand. The potentials have no explicit long-range electrostatics. PET-MAD's energies favour large dipoles more than r²SCAN's do, so it probably exaggerates differences between layers. The slab's free faces can set its gap. The melt's height is fixed by an assumed volume for each oxide, which the added thickness mostly repeats.", "note": "This is one small glass. Its step scatters from glass to glass by 0.6 to 1.2 V, depending on the layer, so only the mean of many is a prediction. A state's shares are as the DFT code divides it among the atoms, and another division would give other shares.", "zero_of_the_shifts": "The blank only adds HfO₂ to HfO₂, which should shift nothing, yet its vacuum step lies 0.26 ± 0.05 V from that of the stack with no layer, for an unknown cause. So the zero of these shifts is unsure by about that much, and those from the blank were mostly more negative than the measured ones. This layer's mean shift is negative from the blank and positive from the stack with no layer, so the calculation doesn't show which way it moves a threshold.", "threshold_shift_of_all_cells_V": {"mean": -0.222, "standard_error": 0.069, "cells": 128, "mean_from_the_stack_with_no_layer": 0.042}, "r2SCAN": {"vacuum_step_hafnia_less_silica_eV": -1.307, "slab_gap_eV": 4.211, "highest_filled_state_shares": {"O": 0.95, "Si": 0.0, "Hf": 0.04, "Ca": 0.0, "Be": 0.0}, "lowest_empty_state_shares": {"O": 0.42, "Si": 0.0, "Hf": 0.58, "Ca": 0.0, "Be": 0.0}, "threshold_shift_V": 0.217, "largest_force_left_eV_per_angstrom": 0.1, "dopants": {"Be": {"effective_coordination_number": 3.64, "oxygen_bond_angstrom": 1.621, "share_of_its_oxygens_on_Si": 0.4, "share_of_its_oxygens_on_Hf": 0.67}, "Ca": {"effective_coordination_number": 4.56, "oxygen_bond_angstrom": 2.336, "share_of_its_oxygens_on_Si": 0.9, "share_of_its_oxygens_on_Hf": 0.3}}, "Si_O_Si_bridges": 42, "oxygens_on_one_Si": 12, "O_O_bonds": 0}, "structure_from_the_learned_potentials": {"cell_angstrom": [10.5, 10.5, 28.0], "elements": "O O O Si O O Si Si O O O O O O Si O O Si Si O O O Si O O Si Si Si Si O O O Si Si O O O O O O O O O Si O Si O O O O O O Si Si Si O Si O Si O Si O O Si O Si Si O O O O O O O Hf Hf O O O Hf O O O Hf O Hf Hf O O O O Hf O Hf O O Hf O Hf O Hf O O Hf O Hf O O O O O O Hf O O O O Hf Hf Hf O O O O O Hf O Hf O O O Hf Hf Hf O O Hf O Hf O O O O O Ca O Be O O O Be Ca O Be Be O Be O O Be", "tags": "0101010001001100011110011111000000101000011100110011001110000000111100112121111221111222211111112111122221221222211122112221111212112112212211211111111111111111", "positions_angstrom": [[1.491, 1.993, 8.768], [3.634, 2.342, 10.456], [9.067, 2.102, 5.263], [0.682, 9.536, 15.096], [9.126, 8.83, 7.42], [2.382, 8.652, 12.238], [10.117, 4.784, 8.144], [3.852, 3.66, 6.432], [1.049, 8.034, 7.487], [7.008, 8.49, 11.679], [8.272, 7.332, 5.42], [5.706, 0.946, 7.99], [7.504, 2.273, 9.623], [0.315, 10.151, 8.895], [5.2, 6.271, 7.046], [8.322, 10.027, 5.225], [3.523, 3.583, 7.992], [0.703, 0.937, 9.757], [2.358, 7.141, 11.634], [3.229, 6.153, 12.56], [4.942, 8.78, 10.101], [2.605, 4.09, 5.519], [10.39, 8.672, 8.423], [2.496, 3.582, 12.816], [8.74, 6.677, 11.837], [8.915, 2.998, 10.225], [6.188, 9.54, 10.793], [8.706, 3.365, 13.352], [1.323, 4.971, 5.894], [8.034, 4.657, 5.616], [4.728, 7.453, 6.04], [4.507, 6.543, 8.494], [7.152, 0.854, 8.741], [3.943, 8.838, 6.336], [2.761, 7.369, 10.084], [4.949, 4.838, 6.342], [9.687, 4.347, 9.66], [9.481, 3.463, 7.44], [6.614, 1.457, 5.544], [8.233, 0.871, 7.522], [0.058, 4.29, 5.154], [7.24, 10.014, 9.59], [0.8, 7.891, 15.176], [3.955, 7.918, 9.163], [1.112, 4.947, 7.522], [1.286, 8.006, 5.874], [9.905, 1.732, 10.302], [6.047, 0.354, 11.69], [4.82, 10.1, 5.909], [6.773, 6.34, 7.307], [8.63, 1.732, 13.542], [10.039, 7.721, 9.67], [9.26, 3.594, 5.823], [5.319, 1.043, 6.399], [2.705, 3.01, 9.237], [7.765, 7.499, 14.668], [3.273, 3.687, 11.436], [9.29, 6.03, 7.505], [9.034, 8.709, 5.796], [0.013, 8.662, 5.146], [8.076, 6.075, 6.423], [2.578, 8.879, 5.486], [1.52, 6.485, 5.397], [8.101, 0.973, 5.899], [4.654, 9.404, 16.517], [1.198, 9.736, 12.222], [10.003, 7.425, 11.274], [10.233, 8.978, 11.936], [3.565, 8.89, 7.915], [4.25, 2.17, 6.003], [1.434, 0.393, 11.11], [8.426, 3.457, 11.7], [6.878, 5.418, 22.147], [3.175, 0.918, 18.357], [4.165, 5.655, 22.247], [4.475, 9.791, 18.51], [10.003, 4.036, 14.002], [1.991, 6.725, 19.131], [7.362, 4.015, 13.962], [4.282, 1.752, 22.287], [8.189, 0.304, 22.289], [9.54, 9.612, 15.146], [5.533, 3.012, 18.628], [9.311, 9.363, 18.579], [1.327, 10.242, 16.373], [6.947, 7.346, 21.461], [1.383, 3.611, 20.678], [5.244, 7.368, 22.68], [10.463, 3.536, 22.266], [7.283, 2.283, 16.342], [7.907, 8.777, 17.107], [0.516, 3.896, 15.751], [2.084, 5.141, 14.961], [0.706, 1.271, 17.468], [8.276, 1.347, 19.954], [4.591, 7.704, 18.292], [9.54, 9.126, 22.082], [3.282, 9.512, 20.148], [3.61, 5.988, 18.453], [4.085, 4.619, 16.957], [7.312, 2.147, 18.258], [8.006, 8.104, 22.854], [8.292, 6.228, 20.316], [9.156, 5.155, 21.841], [5.673, 2.002, 20.854], [3.659, 2.866, 17.911], [2.696, 2.162, 21.205], [4.876, 5.442, 20.432], [0.591, 10.21, 18.915], [2.311, 5.068, 21.684], [2.96, 0.044, 22.446], [8.465, 9.059, 20.372], [6.367, 3.924, 20.699], [7.768, 3.988, 19.126], [0.202, 5.841, 16.41], [10.08, 3.647, 17.637], [10.239, 6.815, 22.327], [4.155, 8.982, 21.916], [6.561, 5.719, 14.746], [6.498, 8.853, 15.758], [4.613, 3.703, 22.761], [5.473, 0.063, 22.407], [8.001, 3.342, 21.745], [6.216, 0.304, 18.719], [9.788, 7.489, 18.098], [9.196, 5.311, 18.337], [2.723, 4.034, 19.154], [9.367, 1.847, 21.624], [6.19, 6.269, 12.836], [0.188, 0.398, 22.234], [4.619, 5.077, 14.38], [8.53, 1.037, 15.491], [6.809, 0.162, 20.781], [9.298, 7.374, 16.04], [10.344, 1.914, 15.685], [2.859, 7.396, 22.142], [1.669, 0.266, 20.713], [9.097, 0.679, 17.541], [1.275, 6.873, 20.935], [5.78, 8.816, 20.514], [0.402, 1.933, 20.057], [0.007, 5.133, 20.174], [0.817, 8.842, 21.05], [1.129, 10.296, 13.727], [6.127, 2.532, 11.792], [0.836, 6.599, 11.671], [4.268, 7.772, 16.625], [1.993, 2.737, 16.708], [5.461, 7.118, 15.79], [7.004, 10.388, 14.683], [7.285, 7.046, 12.084], [8.205, 10.003, 12.826], [8.106, 5.784, 16.638], [1.576, 6.569, 15.788], [3.622, 5.352, 15.627], [2.286, 4.264, 10.214], [2.662, 4.914, 13.542], [4.756, 4.299, 11.702], [3.008, 6.801, 16.494], [4.789, 5.52, 12.763]]}, "structure_after_r2SCAN": {"cell_angstrom": [10.5, 10.5, 28.0], "elements": "O O O Si O O Si Si O O O O O O Si O O Si Si O O O Si O O Si Si Si Si O O O Si Si O O O O O O O O O Si O Si O O O O O O Si Si Si O Si O Si O Si O O Si O Si Si O O O O O O O Hf Hf O O O Hf O O O Hf O Hf Hf O O O O Hf O Hf O O Hf O Hf O Hf O O Hf O Hf O O O O O O Hf O O O O Hf Hf Hf O O O O O Hf O Hf O O O Hf Hf Hf O O Hf O Hf O O O O O Ca O Be O O O Be Ca O Be Be O Be O O Be", "tags": "0101010001001100011110011111000000101000011100110011001110000000111100112121111221111222211111112111122221221222211122112221111212112112212211211111111111111111", "positions_angstrom": [[1.491, 1.993, 8.768], [3.622, 2.424, 10.473], [9.067, 2.102, 5.263], [0.488, 9.694, 15.046], [9.126, 8.83, 7.42], [2.331, 8.733, 12.22], [10.117, 4.784, 8.144], [3.852, 3.66, 6.432], [1.049, 8.034, 7.487], [6.911, 8.644, 11.788], [8.272, 7.332, 5.42], [5.706, 0.946, 7.99], [7.486, 2.296, 9.583], [0.31, 10.156, 8.901], [5.2, 6.271, 7.046], [8.322, 10.027, 5.225], [3.523, 3.583, 7.992], [0.671, 0.962, 9.748], [2.291, 7.218, 11.621], [3.171, 6.246, 12.53], [4.942, 8.755, 10.093], [2.605, 4.09, 5.519], [10.39, 8.672, 8.423], [2.492, 3.661, 12.834], [8.649, 6.821, 11.861], [8.878, 3.029, 10.209], [6.132, 9.605, 10.78], [8.525, 3.5, 13.307], [1.323, 4.971, 5.894], [8.034, 4.657, 5.616], [4.728, 7.453, 6.04], [4.507, 6.543, 8.494], [7.152, 0.854, 8.741], [3.943, 8.838, 6.336], [2.706, 7.415, 10.065], [4.949, 4.838, 6.342], [9.674, 4.366, 9.655], [9.481, 3.463, 7.44], [6.614, 1.457, 5.544], [8.233, 0.871, 7.522], [0.058, 4.29, 5.154], [7.244, 10.014, 9.597], [0.597, 8.056, 15.123], [3.937, 7.914, 9.162], [1.112, 4.947, 7.522], [1.286, 8.006, 5.874], [9.866, 1.756, 10.292], [5.92, 0.48, 11.544], [4.82, 10.1, 5.909], [6.773, 6.34, 7.307], [8.43, 1.877, 13.526], [9.998, 7.74, 9.668], [9.26, 3.594, 5.823], [5.319, 1.043, 6.399], [2.684, 3.033, 9.239], [7.563, 7.62, 14.62], [3.208, 3.782, 11.43], [9.29, 6.03, 7.505], [9.034, 8.709, 5.796], [0.013, 8.662, 5.146], [8.076, 6.075, 6.423], [2.578, 8.879, 5.486], [1.52, 6.485, 5.397], [8.101, 0.973, 5.899], [4.437, 9.511, 16.482], [1.156, 9.822, 12.209], [9.936, 7.513, 11.283], [10.188, 9.081, 11.899], [3.565, 8.89, 7.915], [4.25, 2.17, 6.003], [1.422, 0.471, 11.102], [8.323, 3.533, 11.644], [6.55, 5.575, 22.115], [2.915, 1.071, 18.302], [3.837, 5.812, 22.215], [4.184, 9.93, 18.465], [9.816, 4.183, 13.95], [1.691, 6.897, 19.109], [7.173, 4.15, 13.895], [3.954, 1.909, 22.254], [7.861, 0.46, 22.257], [9.351, 9.799, 15.019], [5.249, 3.186, 18.63], [8.994, 9.527, 18.546], [1.064, 10.416, 16.346], [6.619, 7.502, 21.429], [1.055, 3.768, 20.646], [4.916, 7.525, 22.648], [10.135, 3.692, 22.234], [6.964, 2.401, 16.302], [7.663, 8.991, 16.985], [0.296, 4.073, 15.709], [1.914, 5.265, 14.932], [0.418, 1.44, 17.434], [7.96, 1.499, 19.923], [4.315, 7.838, 18.291], [9.212, 9.282, 22.05], [2.971, 9.688, 20.108], [3.308, 6.142, 18.446], [3.841, 4.774, 16.958], [7.008, 2.295, 18.223], [7.678, 8.26, 22.822], [7.964, 6.385, 20.284], [8.828, 5.312, 21.809], [5.345, 2.159, 20.822], [3.377, 3.026, 17.882], [2.368, 2.319, 21.173], [4.548, 5.599, 20.4], [0.271, 10.365, 18.879], [1.983, 5.225, 21.652], [2.632, 0.201, 22.414], [8.137, 9.216, 20.34], [6.039, 4.081, 20.667], [7.478, 4.139, 19.086], [-0.008, 6.023, 16.319], [9.836, 3.855, 17.618], [9.911, 6.972, 22.295], [3.827, 9.139, 21.884], [6.368, 5.818, 14.772], [6.254, 8.974, 15.642], [4.285, 3.859, 22.729], [5.145, 0.22, 22.375], [7.672, 3.499, 21.713], [5.913, 0.459, 18.689], [9.46, 7.643, 18.062], [8.886, 5.451, 18.328], [2.422, 4.178, 19.128], [9.039, 2.004, 21.591], [6.054, 6.41, 12.857], [-0.14, 0.554, 22.202], [4.394, 5.174, 14.361], [8.254, 1.179, 15.468], [6.481, 0.319, 20.749], [9.091, 7.522, 15.99], [10.054, 2.103, 15.678], [2.531, 7.552, 22.11], [1.341, 0.423, 20.681], [8.804, 0.85, 17.514], [0.947, 7.03, 20.903], [5.452, 8.973, 20.481], [0.075, 2.091, 20.025], [-0.314, 5.298, 20.144], [0.489, 8.998, 21.018], [1.052, 10.411, 13.699], [6.01, 2.632, 11.663], [0.766, 6.692, 11.687], [4.074, 7.888, 16.626], [1.718, 2.894, 16.69], [5.259, 7.206, 15.808], [6.803, 10.51, 14.585], [7.204, 7.2, 12.194], [8.173, 10.162, 12.802], [7.873, 5.912, 16.557], [1.369, 6.716, 15.708], [3.407, 5.534, 15.646], [2.21, 4.291, 10.187], [2.758, 4.966, 13.63], [4.685, 4.438, 11.643], [2.784, 6.961, 16.451], [4.694, 5.651, 12.696]]}, "run_times": ["melt and quench of 2 cells with the learned potential PET-MAD, 64 runs (160 atoms): 3,147 to 11,234 s each on 4 vCPUs (AMD EPYC, Intel Xeon).", "r²SCAN relaxation, 128 runs (160 atoms): 100 to 1,109 s each on 16 vCPUs (AMD EPYC, Intel Xeon).", "HSE06 single point, 4 runs (160 atoms): 388 to 697 s each on 16 vCPUs (AMD EPYC, Intel Xeon)."]}